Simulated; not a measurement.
{"formula": "Ba4Nd4Zn3PtO15", "space_group": "P6_3mc", "property": "effective masses", "method": {"name": "r²SCAN without spin–orbit coupling or phonons, as the bare bands' conductivity masses, averaged over each edge's carriers at 300 K", "program": "Our DFT code and BoltzTraP2 26.3.1"}, "notes": ["A carrier's mass is the harmonic mean over directions.", "The distance to the next band is the least at one k-point, among the states within 0.1 eV of the edge.", "Spin–orbit coupling on its heavy atoms can change the masses markedly.", "Real 4f levels, which are left out, can lie within the gap, and then take the place of a band edge.", "Coordinates of k are in the reciprocal axes of the conventional cell.", "The remaining notes are on the crystal's structure and ground state.", "Nd is calculated as trivalent, with its 4f electrons held in the core, so their moment and levels are left out. Its PAW file is pslibrary's, regenerated with an added f projector that was set by agreement with VASP.", "The gap in r²SCAN is usually too narrow, but the 4f levels that are left out, above all Pr's and Tb's, can really lie inside a wide gap, and make the real one narrower still.", "With spin–orbit coupling a gap in r²SCAN is usually too narrow, so it needn't be nearer the real one than the gap without.", "The ground state's values with spin–orbit coupling are our DFT code's without it, plus the changes that VASP finds in r²SCAN, since our DFT code can't add it with our PAW files that hold 4f electrons in the core."], "caution": "Some of these results are doubtful; see the notes after them.", "structure": {"cell": {"a": 11.748, "c": 6.8}, "sites": [["Ba", "2b", "1/3", "2/3", 0], ["Ba", "6c", 0.1726, 0.8274, 0.3161], ["Nd", "2a", 0, 0, 0.4928], ["Nd", "6c", 0.4767, 0.5233, 0.6621], ["Zn", "6c", 0.1716, 0.8284, 0.8325], ["Pt", "2b", "1/3", "2/3", 0.4761], ["O", "6c", 0.0844, 0.9156, 0.7248], ["O", "6c", 0.251, 0.749, 0.6477], ["O", "6c", 0.4161, 0.5839, 0.3161], ["O", "12d", 0.0577, 0.3943, 0.9601]], "relaxed_in": "r²SCAN", "starting_structure": "a measured one from the Crystallography Open Database"}, "values": {"electron_mass_mₑ": 5.8, "electron_masses_by_direction_mₑ": {"in the ab plane": 5.4, "along c": 6.9}, "electron_density_of_states_mass_mₑ": 5.6, "effective_density_of_conduction_states_at_300_K_per_cm3": 3.3e+20, "conduction_bottom_at": "K", "distance_to_the_next_conduction_band_eV": 0.01, "hole_mass_mₑ": 14, "hole_masses_by_direction_mₑ": {"in the ab plane": 17, "along c": 9.8}, "hole_density_of_states_mass_mₑ": 18, "effective_density_of_valence_states_at_300_K_per_cm3": 1.9e+21, "valence_top_at": "near k = (0.5, 0, 0.42)", "distance_to_the_next_valence_band_eV": 0.0}, "ground_state": {"method": "r²SCAN", "program": "our DFT code", "energy_above_hull_meV_per_atom": 0, "magnetic_order_without_4f_moments": "none"}, "notes_on_the_results": {"notes": ["The remaining notes are on the crystal's structure and ground state.", "The ground state's band edges weren't searched for again with spin–orbit coupling, so its gap with that may be too wide."], "on_the_method": {"known_error": "We have no test on bands as narrow as its electrons' and holes', whose masses depend strongly on the functional, and whose real carriers often hop as small polarons."}}, "run_times": {"this_property": ["Our DFT code, r²SCAN single point with band energies, 4 runs (54 atoms, 16 k-points): from 26 s (bands at 16 k-points) to 6.0 min (bands at 320 k-points) on 16 vCPUs (AMD EPYC), summing to 14 min.", "Our DFT code, r²SCAN single point with band energies (54 atoms, 16 k-points, bands at 1 k-point): 42 s on 4 vCPUs (AMD EPYC).", "BoltzTraP2, band interpolation and Boltzmann transport (54 atoms, 11 bands, 67 irreducible k-points): 2 s on 4 vCPUs (AMD EPYC).", "Together these used 3.7 vCPU-hours."]}}